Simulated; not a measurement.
{"what": "The passage of one Cl atom through monolayer h-BN with a four-atom hole (one B and its three neighbours).", "series": ["Non-metal atoms through monolayer h-BN with a four-atom hole (one B and its three neighbours) (the atom changes)", "Cl atoms through openings in monolayer h-BN (the opening changes)"], "method": "Plane-wave PAW DFT in VASP 6.6.1, with Gaussian smearing of 0.01 eV, and a correction of the energy for the cell's dipole. Structures, and every value that names no other method, are from r²SCAN+rVV10 on Γ alone, at its own lattice constant. Structures, paths and vibrations are on quicker settings (450 eV, coarser grids and softer datasets), and the values under energies are single points at 500 eV. At each minimum and top the next lower total moment was tried too. So was the next higher, if the free guest and the empty sheet have that much, if moments were opposed, or if the gap for turning a spin was under 1.2 eV. Where a low-lying state had two or more unpaired electrons on separate atoms, one start with those opposed was tried as well. The values of HSE06+D3(BJ), rev-vdW-DF2, RPBE+D3(0) are single points at those structures, from r²SCAN+rVV10's lowest spin state and any of another total within 0.4 eV, and not their own minima or saddles. D3 is added by the library dftd3, with no three-body term. The periodic cell is neutral, with one guest, and the sheet free-standing, with no substrate or field. Spin is collinear, with no spin–orbit coupling. Energies are static, with no zero-point or thermal terms, except where they say so.", "search": "The learned potential PET-MAD-S 1.6 proposed the structures: it dropped the atom on up to ten spots of each face (or of one, where they're alike) and put it at 16 random places in the sheet, all within 3.1 Å of the defect's middle, and relaxed 2 ways through, of which 1 had its minima relaxed in DFT. The minima and tops given here were then relaxed in r²SCAN+rVV10, with every atom free and the cell fixed, by our own optimiser. A hop's images were roughly relaxed across it, each with a spring to its proposed place, and its saddle was then converged with no spring. A saddle's order was tested only in the guest's own vibrations. The atom was also dropped into the widest channel in r²SCAN+rVV10 itself, and straight over the potential's best landing if that lay within the sheet and no other drop had reached it. The potential disfavours an unbonded atom, so DFT also tried it in the widest straight channel, which promised no lower way. The path is the lowest over all those hops, which may be joined through copies by symmetry. Hops that looked far lower than the highest weren't climbed. No path was tried on which the atom stays behind in place of one of the sheet's, or carries one away, so a lower route may exist.", "lab_check": "This kind missed its only measured barrier: r²SCAN+rVV10 gives 4.2 eV for H through flat graphene, four times the 1.0 eV that one lab infers for it (Sun et al., arXiv:1912.09220), perhaps of another process. H's binding to graphene is within 3% of a value inferred from its lifetime on graphite, and Si's bond in graphene's vacancy within 4% of its imaged length. Six of seven observed sites or moments are right. The exception is H on h-BN, which is seen on B in a thin film, and here rests unbonded. Nothing is checked for the chalcogenides, or for a barrier at a defect.", "known_errors": "The search can miss a lower path or minimum. Two random cases that were searched again, harder and from another seed, gave the same within 1 meV, which is too few to say how often. The cell's size is still untested for atoms. The other functionals are at the main one's lattice constant, so part of their spread is strain. In graphene and h-BN, RPBE gains about 0.8 eV for each Å by which the sheet's bonds lengthen in all, which can be most of a low barrier, and rev-vdW-DF2 a third of that. ", "definitions": "A minimum counts if the guest has pulled none of the sheet's atoms from its place and lies within 3.9 Å of the defect's axis, or else only where no other was found. A landing is the lowest such one that an atom dropped from that side relaxed into, which can lie within the sheet, or any lower one on the paths at over 0.5 Å from the middle on that side, if the way from there has the same top. A barrier is the path's top over that landing, so it leaves out the energy to get away again afterwards. The binding energy is the free atom's and the empty sheet's, less that of the deepest minimum that counts, which needn't lie on the path. A height is over the sheet's middle plane, as that lies about the atom. ", "empty_sheet": {"cell": "B35N33", "lattice_constant_A": 2.498, "faces_are_alike": true, "widest_straight_channel_radius_to_the_nuclei_A": 2.34, "buckling_A": 0.0, "cell_moment_muB": 0, "gap_between_the_cells_levels_at_Γ_eV": {"r²SCAN+rVV10": 4.22, "HSE06+D3(BJ)": 4.97}, "about": "It was relaxed from the lowest form that an earlier search, in our DFT code, had found from starts near the plain cut. One whose atoms have hopped to other sites could be lower.", "largest_move_as_the_opening_relaxed_A": 0.27}, "free_atom_moment_muB": {"r²SCAN+rVV10": 1.0, "HSE06+D3(BJ)": 1.0, "rev-vdW-DF2": 1.0, "RPBE+D3(0)": 1.0}, "outcome": "In r²SCAN+rVV10 the top lies 1.4 eV under the free atom, so the barrier and any rate are only those of moving between two bound sites, and not of getting free. In r²SCAN+rVV10 the opening holds the atom 1.7 eV more tightly than the perfect sheet's face does, so getting away costs more than passing.", "energies": {"barrier_from_above_eV": {"r²SCAN+rVV10": 0.89, "HSE06+D3(BJ)": 0.83, "rev-vdW-DF2": 0.83, "RPBE+D3(0)": 1.09}, "binding_energy_eV": {"r²SCAN+rVV10": 2.34, "HSE06+D3(BJ)": 2.24, "rev-vdW-DF2": 2.14, "RPBE+D3(0)": 1.94}, "top_over_the_free_atom_eV": {"r²SCAN+rVV10": -1.44, "HSE06+D3(BJ)": -1.41, "rev-vdW-DF2": -1.31, "RPBE+D3(0)": -0.85}, "deepest_minimum_over_half_a_molecule_of_Cl₂_eV": {"r²SCAN+rVV10": -1.05, "HSE06+D3(BJ)": -0.92, "rev-vdW-DF2": -0.72, "RPBE+D3(0)": -0.64}, "top_over_half_a_molecule_of_Cl₂_eV": {"r²SCAN+rVV10": -0.15, "HSE06+D3(BJ)": -0.09, "rev-vdW-DF2": 0.11, "RPBE+D3(0)": 0.45}, "deepest_minimum_over_an_adatom_on_the_perfect_sheet_eV": {"r²SCAN+rVV10": -1.7, "HSE06+D3(BJ)": -1.74, "rev-vdW-DF2": -1.39, "RPBE+D3(0)": -1.32}, "top_over_an_adatom_on_the_perfect_sheet_eV": {"r²SCAN+rVV10": -0.8, "HSE06+D3(BJ)": -0.91, "rev-vdW-DF2": -0.57, "RPBE+D3(0)": -0.24}}, "agreement": {"barrier_from_above": "The 4 functionals span 0.26 eV (29% of r²SCAN+rVV10's value), and agree on the sign.", "binding_energy": "The 4 functionals span 0.40 eV (17% of r²SCAN+rVV10's value), and agree on the sign.", "top_over_the_free_atom": "The 4 functionals span 0.59 eV (41% of r²SCAN+rVV10's value), and agree on the sign.", "note": "At the top the sheet's bonds are 0.46 Å shorter in all than at the landing. By a fit across our cases, that alone raises RPBE+D3(0)'s value by about 0.4 eV, as the sheet isn't at its own lattice constant, so the spread here isn't that of the fully relaxed methods."}, "the_guest's_vibrations_per_cm": {"about": "Harmonic, and negative where imaginary. The sheet is held still, so the top's lowest, which is taken as the one along the path, can be real. Those under about 100, or 200 for H, are within the noise.", "at_the_landing_from_above": [99, 150, 332], "at_the_top": [-53, 375, 474]}, "what_zero_point_energy_would_add_to_the_barrier_eV": 0.02, "rates": {"about": "Passages a second of an atom at the upper landing, by harmonic transition-state theory with no tunnelling: the prefactor times exp(−barrier/kT). The prefactor has only the guest's own vibrations and zero-point energy, with the sheet held still and soft or imaginary modes taken as at least 50 cm⁻¹, so it's rough, by a factor of ten or more. It leaves out getting away on the far side, and the atom's leaving, pairing or etching the sheet by easier ways.", "at_25_C": {"log10_of_the_prefactor_per_s": 11.8, "log10_of_the_rate_per_s": {"r²SCAN+rVV10": -3.2, "HSE06+D3(BJ)": -2.2, "rev-vdW-DF2": -2.2, "RPBE+D3(0)": -6.6}, "spread_in_decades": 4.4}, "at_400_C": {"log10_of_the_prefactor_per_s": 11.9, "log10_of_the_rate_per_s": {"r²SCAN+rVV10": 5.2, "HSE06+D3(BJ)": 5.7, "rev-vdW-DF2": 5.7, "RPBE+D3(0)": 3.7}, "spread_in_decades": 1.9}}, "landing_from_above": {"height_A": 1.84, "nearest_neighbours_A": {"B": [1.84]}, "moment_in_the_guest's_paw_sphere_muB": 0.08, "guest_bader_charge_e": -0.73, "largest_move_of_a_sheet_atom_A": 0.58, "sheet_bonds_opened": ["B–B from 2.00 to 2.56 Å"], "cell_moment_muB": {"r²SCAN+rVV10": 1.0, "HSE06+D3(BJ)": 1.0, "rev-vdW-DF2": 1.0, "RPBE+D3(0)": 1.0}, "gap_between_the_cells_levels_at_Γ_eV": {"r²SCAN+rVV10": 2.38, "HSE06+D3(BJ)": 2.89}}, "top_of_the_path": {"height_A": 0.0, "nearest_neighbours_A": {"B": [1.8, 1.8]}, "moment_in_the_guest's_paw_sphere_muB": 0.0, "guest_bader_charge_e": -0.75, "largest_move_of_a_sheet_atom_A": 0.43, "sheet_bonds_opened": ["B–B from 2.00 to 2.85 Å"], "cell_moment_muB": {"r²SCAN+rVV10": 1.0, "HSE06+D3(BJ)": 1.0, "rev-vdW-DF2": 1.0, "RPBE+D3(0)": 1.0}, "gap_between_the_cells_levels_at_Γ_eV": {"r²SCAN+rVV10": 0.17, "HSE06+D3(BJ)": 0.35}, "energy_of_deforming_the_sheet_alone_eV": 2.42}, "held_in_the_widest_channel": {"about": "In r²SCAN+rVV10 on the quicker settings, with the atom held at the height at which that is narrowest, and all else roughly relaxed on a spring. It needn't be a minimum or a saddle.", "over_the_free_atom_eV": 0.96}, "path": {"about": "From above to below, in r²SCAN+rVV10 on the quicker settings. Energies count from the landing from above, and the images' include the smearing's entropy. Images are only roughly relaxed, on springs, and can lie a few per cent over a saddle. Of two humps in a hop that mirror each other only one was climbed.", "steps": [{"minimum_eV": 0.0, "height_A": 1.84, "nearest_neighbours_A": {"B": [1.84]}}, {"hop": "climbed", "top_eV": "at one of its ends", "images_height_A": [1.84, 1.65, 1.45, 1.26, 0.97], "images_eV": [0.0, 0.04, 0.14, 0.28, 0.62], "images_cell_moment_muB": [1.0, 1.0, 1.0, 1.0, 1.0]}, {"minimum_eV": 0.62, "height_A": 0.97, "nearest_neighbours_A": {"B": [1.87, 1.87]}}, {"hop": "climbed", "top_eV": 0.91, "images_height_A": [0.97, 0.51, -0.0, -0.51, -0.97], "images_eV": [0.62, 0.77, 0.91, 0.77, 0.62], "images_cell_moment_muB": [1.0, 1.0, 1.0, 1.0, 1.0]}, {"minimum_eV": 0.62, "height_A": -0.97, "nearest_neighbours_A": {"B": [1.87, 1.87]}}, {"hop": "a copy of another by symmetry", "top_eV": "at one of its ends", "images_height_A": [-0.97, -1.26, -1.45, -1.65, -1.84], "images_eV": [0.62, 0.28, 0.14, 0.04, 0.0], "images_cell_moment_muB": [1.0, 1.0, 1.0, 1.0, 1.0]}, {"minimum_eV": 0.0, "height_A": -1.84, "nearest_neighbours_A": {"B": [1.84]}}], "crosses_this_far_from_the_axis_A": 1.0}, "structures": {"about": "Cartesian positions in Å, from r²SCAN+rVV10, of the guest and then of 24 of the sheet's atoms about its way.", "cell": [[14.99, 0.0, 0.0], [-7.495, 12.982, 0.0], [0.0, 0.0, 14.0]], "empty": ["B -1.00 2.12 0.00", "N -1.22 3.57 0.00", "B 1.34 -1.93 0.00", "N 2.48 -2.84 0.00", "B 2.34 -0.20 0.00", "N 3.70 -0.73 0.00", "B 1.00 2.12 0.00", "N 2.26 1.31 0.00", "B 0.00 4.33 0.00", "N 1.22 3.57 0.00", "B 3.75 -2.17 0.00", "B 3.61 2.08 0.00", "B -4.95 -0.01 0.00", "N -3.70 -0.73 0.00", "N -4.92 1.43 0.00", "B -2.48 -4.29 0.00", "B -3.75 -2.17 0.00", "N -2.48 -2.84 0.00", "B -2.34 -0.20 0.00", "B -3.61 2.08 0.00", "N -2.26 1.30 0.00", "B 0.00 -4.17 0.00", "B -1.34 -1.93 0.00", "N 0.00 -2.61 0.00"], "landing_from_above": ["Cl -1.14 -1.01 1.96", "B -1.03 2.17 -0.06", "N -1.23 3.60 -0.05", "B 1.37 -1.98 0.06", "N 2.51 -2.87 -0.04", "B 2.33 -0.21 0.02", "N 3.70 -0.74 -0.01", "B 0.98 2.12 -0.01", "N 2.24 1.29 0.01", "B 0.00 4.35 -0.02", "N 1.21 3.57 0.00", "B 3.77 -2.18 -0.04", "B 3.59 2.08 0.01", "B -4.98 0.01 -0.03", "N -3.71 -0.71 -0.02", "N -4.95 1.45 -0.06", "B -2.48 -4.30 0.12", "B -3.72 -2.15 0.11", "N -2.47 -2.86 0.25", "B -2.47 -0.01 -0.10", "B -3.66 2.15 -0.07", "N -2.33 1.42 -0.08", "B 0.03 -4.23 0.03", "B -1.21 -2.15 0.52", "N 0.07 -2.73 0.13"], "top_of_the_path": ["Cl -0.90 -0.52 0.00", "B -1.01 2.24 -0.01", "N -1.23 3.66 -0.02", "B 1.44 -2.00 0.02", "N 2.56 -2.90 0.02", "B 2.30 -0.26 0.01", "N 3.70 -0.77 0.01", "B 0.92 2.13 0.00", "N 2.18 1.26 0.00", "B 0.00 4.39 -0.02", "N 1.19 3.59 -0.01", "B 3.80 -2.19 0.01", "B 3.54 2.05 0.00", "B -4.99 0.04 0.00", "N -3.71 -0.67 0.00", "N -4.97 1.47 -0.01", "B -2.46 -4.34 0.02", "B -3.69 -2.13 0.01", "N -2.44 -2.87 0.02", "B -2.56 0.17 0.00", "B -3.71 2.22 -0.01", "N -2.40 1.54 -0.01", "B 0.07 -4.32 0.02", "B -1.14 -2.30 0.02", "N 0.13 -2.85 0.03"]}, "run_times": ["r²SCAN+rVV10 relaxations of the perfect sheet's unit in VASP, at eight lattice constants (2 atoms): 412 s on 8 vCPUs (AMD EPYC).", "r²SCAN+rVV10 relaxation in VASP, with any trials of other spin states, 6 runs (68 to 69 atoms): 303 to 8,418 s each on 16 vCPUs (AMD EPYC).", "a search for resting places and paths, by the learned potential PET-MAD-S 1.6 (69 atoms): 148 s on 8 vCPUs (Intel Xeon).", "r²SCAN+rVV10 relaxation of one image across its path, in VASP, 7 runs (69 atoms): 604 to 3,196 s each on 16 vCPUs (AMD EPYC, Intel Xeon).", "r²SCAN+rVV10 search for a saddle in VASP, with the guest's vibrations and any trials of other spin states there (69 atoms): 2,102 s on 16 vCPUs (AMD EPYC).", "single points in VASP, with any trials of other spin states, by r²SCAN+rVV10, rev-vdW-DF2, RPBE+D3(0), 3 runs (68 to 69 atoms): 422 to 1,682 s each on 16 vCPUs (AMD EPYC, Intel Xeon).", "single points in VASP, with any trials of other spin states, by r²SCAN+rVV10, HSE06+D3(BJ), 3 runs (68 to 69 atoms): 208 to 693 s each on 32 vCPUs (AMD EPYC).", "single points in VASP, with any trials of other spin states, by r²SCAN+rVV10 (68 atoms): 2,083 s on 16 vCPUs (AMD EPYC).", "the guest's vibrations by finite differences, in r²SCAN+rVV10, in VASP (69 atoms): 1,059 s on 16 vCPUs (AMD EPYC).", "single points in VASP, with any trials of other spin states, by r²SCAN+rVV10, rev-vdW-DF2, RPBE+D3(0), 2 runs (1 to 2 atoms): 132 to 431 s each on 8 vCPUs (AMD EPYC).", "single points in VASP, with any trials of other spin states, by r²SCAN+rVV10, HSE06+D3(BJ), 2 runs (1 to 2 atoms): 121 to 284 s each on 8 vCPUs (AMD EPYC).", "single points in VASP, with any trials of other spin states, by r²SCAN+rVV10 (1 atoms): 139 s on 8 vCPUs (AMD EPYC).", "r²SCAN+rVV10 relaxation in VASP, with any trials of other spin states (2 atoms): 203 s on 8 vCPUs (Intel Xeon)."]}